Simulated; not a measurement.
{"formula": "Zr3Fe8Si", "space_group": "R3m", "property": "band gap", "method": {"name": "HSE06, without phonons or spin–orbit coupling", "program": "dft", "known_error": "In our tests HSE06 closed several narrow gaps, of up to 0.3 eV, and an optical one of 0.75 eV. A zero can also be false where the real crystal has a lower symmetry."}, "notes": ["The remaining notes are on the crystal's structure and ground state.", "r²SCAN puts the magnetic metals Cr, Fe and Co too low in energy beside many of their compounds, so one that has been made can seem unstable, most of all where that element is among its competing phases.", "r²SCAN can give a metal moments that are too large, or that the real one lacks, and can choose the wrong order."], "values": {"band_gap_eV": 0.0}, "structure": {"cell": {"a": 4.945, "c": 24.149}, "sites": [["Zr", "3a", 0, 0, 0], ["Zr", "3a", 0, 0, 0.1282], ["Zr", "3a", 0, 0, 0.5086], ["Fe", "3a", 0, 0, 0.3152], ["Fe", "3a", 0, 0, 0.8156], ["Fe", "9b", 0.1672, 0.8328, 0.8999], ["Fe", "9b", 0.1675, 0.8325, 0.3977], ["Si", "3a", 0, 0, 0.6314]], "relaxed_in": "r²SCAN", "starting_structure": "a calculated one from the Materials Project"}, "ground_state": {"method": "r²SCAN", "program": "dft", "energy_above_hull_meV_per_atom": 122, "band_gap_eV": 0.0, "magnetic_order": "ferrimagnetic"}, "notes_on_the_results": {"notes": ["Neither spin has a gap at the Fermi level in HSE06."]}, "run_times": {"this_property": ["HSE06 single point with band energies (12 atoms, 108 k-points, bands at 9 k-points, spin-polarised): 4.2 min on 16 vCPUs (Intel Xeon).", "HSE06 single point (12 atoms, 108 k-points, spin-polarised): 2.0 min on 16 vCPUs (Intel Xeon).", "Together these used 1.7 vCPU-hours."]}}